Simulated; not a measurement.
{"formula": "Ti6Pd5Cu", "space_group": "Immm", "property": "electric field gradients and quadrupole couplings", "method": {"name": "r²SCAN", "program": "our DFT code", "known_error": "In our tests on 74 crystals, none a known magnet or with a U, 83 quadrupole couplings lay typically 10% from the measured ones, but small ones can be far off, and in four salts with nearly degenerate d orbitals Fe's Mössbauer splittings were mostly 1.6 to 3 times too large."}, "notes": ["The gradients are for atoms at rest. Vzz is the tensor's principal value of largest size. A coupling is the size of eQVzz/h, for the isotope's tabulated quadrupole moment Q (Stone, IAEA, INDC(NDS)-0833, 2021). A site's number counts its element's sites in the structure's order.", "The gradients are those of the magnetic state, whose order, uneven filling of the orbitals or slight distortion can give a site a gradient or an asymmetry that the structure's symmetry forbids. Where it makes a site's atoms differ, the largest is given. An NQR line leaves out the hyperfine field of that order, which would split it.", "The remaining notes are on the crystal's structure and ground state.", "r²SCAN can give a metal moments that are too large, or that the real one lacks, and can choose the wrong order."], "caution": "Some of these results are doubtful; see the notes after them.", "structure": {"cell": {"a": 3.965, "b": 7.731, "c": 11.926}, "sites": [["Ti", "4g", 0, 0.2529, 0], ["Ti", "8l", 0, 0.2487, 0.3346], ["Pd", "2b", 0, 0.5, 0.5], ["Pd", "4i", 0, 0, 0.1677], ["Pd", "4j", 0.5, 0, 0.3372], ["Cu", "2c", 0.5, 0.5, 0]], "relaxed_in": "r²SCAN", "starting_structure": "a calculated one from the Alexandria database"}, "values": {"sites": {"Ti1": {"Vzz_1e21_V_per_m2": null}, "Ti2": {"Vzz_1e21_V_per_m2": 0.48, "asymmetry": 0.16, "isotope": "49Ti", "quadrupole_coupling_size_MHz": 2.89, "highest_NQR_line_MHz": 0.618}, "Pd1": {"Vzz_1e21_V_per_m2": -1.84, "asymmetry": 0.08, "isotope": "105Pd", "quadrupole_coupling_size_MHz": 29.4, "highest_NQR_line_MHz": 8.81}, "Pd2": {"Vzz_1e21_V_per_m2": null}, "Pd3": {"Vzz_1e21_V_per_m2": -1.86, "asymmetry": 0.09, "isotope": "105Pd", "quadrupole_coupling_size_MHz": 29.6, "highest_NQR_line_MHz": 8.88}, "Cu": {"Vzz_1e21_V_per_m2": -1.45, "asymmetry": 0.36, "Vzz_axis": "along b", "isotope": "63Cu", "quadrupole_coupling_size_MHz": 7.69, "highest_NQR_line_MHz": 3.92}}}, "ground_state": {"method": "r²SCAN", "program": "our DFT code", "energy_above_hull_meV_per_atom": 47, "magnetic_order": "antiferromagnetic"}, "notes_on_the_results": {"notes": ["In 10²¹ V/m², Vzz comes out as +0.21 (asymmetry 0.32) at Ti1 and −0.7 (asymmetry 0.92) at Pd2. That isn't given as a value, since it changes much with the k-points.", "By Löwdin's projections, Cu's d orbitals hold 9.66 electrons, and dxy + dx²−y² − (dxz + dyz)/2 − dz² is +0.02, with z along the axis of Vzz. These counts move charge from anions to cations, so they compare only between sites with like neighbours, and to about 0.03 electron. A positive imbalance makes Vzz more positive, but uneven p orbitals, which aren't counted, often outweigh it.", "The gradient at Pd1 and Pd3 is what is left of large parts that cancel. In our repeats of gradients over 0.3 × 10²¹ V/m² that passed our other checks, our DFT code's and VASP's sizes differed by over a quarter at 3 of 36 sites of Pd and 12 of 55 of Pt.", "At Ti2, Pd1 and Pd3, a coarser mesh of k-points may change the gradient by up to a quarter, or by 0.04 × 10²¹ V/m² where it is small.", "Where the asymmetry is near 1, Vzz's sign and axis say little."]}, "run_times": {"this_property": ["Our DFT code, r²SCAN single point with electric field gradients, 2 runs (24 atoms, spin-polarised): 60 s (270 k-points) and 2.0 min (528 k-points) on 16 vCPUs (AMD EPYC).", "Our DFT code, r²SCAN single point (24 atoms, 320 k-points, spin-polarised): 1.9 min on 16 vCPUs (AMD EPYC).", "Together these used 78 vCPU-minutes."]}}